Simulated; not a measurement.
{"formula": "Cs2Li2USe4", "space_group": "C2/m", "property": "electric field gradients and quadrupole couplings", "method": {"name": "r²SCAN+rVV10", "program": "dft", "known_error": "In our tests on 74 crystals, none a known magnet or with a U, 83 quadrupole couplings lay typically 10% from the measured ones, but small ones can be far off, and in four salts with nearly degenerate d orbitals Fe's Mössbauer splittings were mostly 1.6 to 3 times too large."}, "notes": ["The gradients are for atoms at rest. Vzz is the tensor's principal value of largest size. A coupling is the size of eQVzz/h, for the isotope's tabulated quadrupole moment Q (Stone, IAEA, INDC(NDS)-0833, 2021). A site's number counts its element's sites in the structure's order.", "Spin–orbit coupling is left out, which can move the gradients at and beside U. In our tests it moved some heavy elements' by next to nothing, and Bi's in Bi₂Se₃ by over half.", "The gradients are those of the magnetic state, whose order, uneven filling of the orbitals or slight distortion can give a site a gradient or an asymmetry that the structure's symmetry forbids. Where it makes a site's atoms differ, the largest is given. An NQR line leaves out the hyperfine field of that order, which would split it.", "The remaining notes are on the crystal's structure and ground state.", "A partly filled 5f shell has several states in r²SCAN, and a calculation can end in one that is up to 0.1 eV per atom above the lowest, with another gap and another ranking of the magnetic orders.", "The ground state's moments on uranium are the spins alone, without the orbital moments that spin–orbit coupling brings. The real moments on uranium, and their order, may be quite different, or they may vanish.", "r²SCAN puts the filled 5f levels of uranium too high and the empty ones too low, so the real gap may be much wider than r²SCAN's.", "With spin–orbit coupling a gap in r²SCAN+rVV10 is usually too narrow, so it needn't be nearer the real one than the gap without.", "r²SCAN+rVV10 can choose the wrong magnetic order, or give one to a crystal that really has none."], "caution": "Some of these results are doubtful; see the notes after them.", "values": {"sites": {"Cs": {"Vzz_1e21_V_per_m2": -6.5, "asymmetry": 0.03, "isotope": "133Cs", "quadrupole_coupling_size_MHz": 0.539, "highest_NQR_line_MHz": 0.115}, "Li": {"Vzz_1e21_V_per_m2": -0.044, "asymmetry": 0.9, "Vzz_axis": "along b", "isotope": "7Li", "quadrupole_coupling_size_MHz": 0.043, "highest_NQR_line_MHz": 0.024}, "U": {"Vzz_1e21_V_per_m2": null}, "Se1": {"Vzz_1e21_V_per_m2": -1.77, "asymmetry": 0.89}, "Se2": {"Vzz_1e21_V_per_m2": -0.95, "asymmetry": 0.65}}}, "structure": {"cell": {"a": 15.609, "b": 4.325, "c": 8.19, "beta": 108.76}, "sites": [["Cs", "4i", 0.1387, 0, 0.5627], ["Li", "4i", 0.3198, 0, 0.015], ["U", "2a", 0, 0, 0], ["Se", "4i", 0.1901, 0, 0.1521], ["Se", "4i", 0.483, 0, 0.2217]], "relaxed_in": "r²SCAN+rVV10", "starting_structure": "a calculated one from the Alexandria database"}, "ground_state": {"method": "r²SCAN+rVV10", "program": "dft", "energy_above_hull_meV_per_atom": 0, "magnetic_order": "antiferromagnetic"}, "notes_on_the_results": {"notes": ["In 10²¹ V/m², Vzz comes out as +5.92 (asymmetry 0.69) at U. That isn't given as a value, since the f shell may be partly filled, and this calculation can't be relied on for which of its orbitals are filled.", "Where the asymmetry is near 1, Vzz's sign and axis say little.", "The remaining notes are on the crystal's structure and ground state.", "The ground state's band edges weren't searched for again with spin–orbit coupling, so its gap with that may be too wide."]}, "run_times": {"this_property": ["r²SCAN+rVV10 single point with electric field gradients, with its SCF unconverged, 2 runs (36 atoms, 48 k-points, spin-polarised): 29 to 39 min each on 16 vCPUs (Intel Xeon).", "r²SCAN+rVV10 single point with electric field gradients (36 atoms, 48 k-points, spin-polarised): 42 min on 32 vCPUs (Intel Xeon).", "Together these used 41 vCPU-hours."]}}